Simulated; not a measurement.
{"formula": "Ca12Al14O33", "space_group": "I-4", "property": "relaxed structure and formation energy", "method": {"name": "r²SCAN", "program": "dft", "known_error": "On oxides and halides in our tests, it missed measured formation enthalpies by 0.07 eV per atom and volumes by 1% on average. Its competing phases and elements may have used any of our builds. Put on one zero, their energies agreed within 0.13 meV per atom in nine of ten, but about one magnetic run in fifty ended in another state."}, "notes": ["The hull is built from a list of measured and predicted phases of these elements, in the same method. Most of those were relaxed by a learned potential and then loosely by DFT, which in a few left the potential's cell as it was.", "A label such as Ca1 counts that element's sites, in the structure's order.", "The formation energy is relative to fcc Ca, fcc Al and O₂ molecules.", "The relaxed crystal is itself among the listed phases, one from the Materials Project.", "The gap in r²SCAN is typically 20 to 30% too narrow, by our tests."], "values": {"formation_energy_eV_per_atom": -3.296, "energy_above_hull_meV_per_atom": 17, "cohesive_energy_eV_per_atom": 6.16, "band_gap_eV": 2.26, "gap_is_direct": true, "least_direct_gap_eV": 2.26, "density_g_per_cm3": 2.69, "volume_Å3_per_atom": 14.53, "magnetic_order": "none", "dimensions_of_bonding": 3, "is_polar": false, "nearest_neighbours_Å": {"Al–O": 1.72, "Ca–O": 2.13}, "neighbours": {"Ca1": "5 O (1 at 2.13, 2 at 2.40 and 2 at 2.48 Å) [distorted CaO₅ square pyramid; 2 more O at 3.23 Å]", "Ca2, Ca3 and Ca4": "6 O at 2.31 to 2.55 Å [distorted CaO₆ trigonal prism]", "Al1, Al2, Al3, Al4 and Al5": "4 O at 1.72 to 1.78 Å [AlO₄ tetrahedron, angles 98 to 121°]", "O1": "2 Ca at 2.13 Å (180° apart)", "O2, O3, O4, O8 and O9": "2 Al at 1.74 to 1.78 Å (135 to 138° apart) and 2 Ca at 2.35 to 2.55 Å", "O5": "2 Al at 1.74 and 1.75 Å (138° apart) and 1 Ca at 2.31 Å", "O6 and O7": "1 Al at 1.72 to 1.74 Å and 3 Ca at 2.34 to 2.48 Å"}, "shortest_distances_of_other_pairs_Å": {"Ca–Al": 3.1, "Al–Al": 3.25, "Ca–Ca": 3.43}, "lowest_mixture_of_other_formulas": [{"formula": "Ca5Al6O14", "space_group": "Cmc2_1", "share_of_atoms": 0.848, "formation_energy_eV_per_atom": -3.314, "structure_is_from": "the Materials Project"}, {"formula": "Ca2Al2O5", "space_group": "Ima2", "share_of_atoms": 0.152, "formation_energy_eV_per_atom": -3.308, "structure_is_from": "the Materials Project"}], "energy_above_that_mixture_meV_per_atom": 17}, "measured": ["Measured on Ca12Al14O33 (I-43d): band gap 6.5 eV (undoped insulator, to cage conduction band).", "Measured on Ca12Al14O33 (C12A7, I-43d): band gap 7.0 eV.", "Measured on Ca12Al14O33 (I-43d): band gap 7.0 eV (stoichiometric insulating C12A7, approximate).", "Measured on Ca12Al14O33 (cubic, I-43d): density 2.69 g/cm³ (may contain some hydroxyl).", "Measured on Ca12Al14O33 (I-43d): density 2.69 g/cm³.", "Measured on Ca12Al14O33 (cubic, I-43d): density 2.7 g/cm³ (single crystal).", "Measured on Ca12Al14O33 (I-43d): formation enthalpy -3.4104 eV/atom (298 K).", "Measured on Ca12Al14O33 (mayenite, I-43d): formation enthalpy -19431 kJ/mol (298 K).", "Measured on Ca12Al14O33 (I-43d): formation enthalpy -19374 kJ/mol (298 K).", "Measured on Ca12Al14O33 (C12A7 cage structure, I-43d): optical gap 5.0 eV (approximate value)."], "structure": {"cell": {"a": 12.002, "c": 11.903}, "sites": [["Ca", "4e", 0, 0, 0.3213], ["Ca", "4f", 0, 0.5, 0.5144], ["Ca", "8g", 0.1113, 0.2468, 0.1227], ["Ca", "8g", 0.1353, 0.7543, 0.6232], ["Al", "2a", 0, 0, 0], ["Al", "2c", 0, 0.5, 0.25], ["Al", "8g", 0.0165, 0.7691, 0.8566], ["Al", "8g", 0.0182, 0.7304, 0.3925], ["Al", "8g", 0.1259, 0.2504, 0.6256], ["O", "2b", 0, 0, 0.5], ["O", "8g", 0.0353, 0.192, 0.7232], ["O", "8g", 0.0373, 0.308, 0.5249], ["O", "8g", 0.058, 0.5972, 0.3411], ["O", "8g", 0.0593, 0.8932, 0.9207], ["O", "8g", 0.0675, 0.3181, 0.9364], ["O", "8g", 0.0691, 0.1938, 0.3068], ["O", "8g", 0.1473, 0.7114, 0.816], ["O", "8g", 0.1534, 0.7797, 0.4273]], "relaxed_in": "r²SCAN", "before_relaxation": {"source": "a calculated one from the Materials Project", "space_group": "P1", "cell": {"a": 10.45, "b": 10.46, "c": 10.469, "alpha": 109.33, "beta": 109.92, "gamma": 109.1}, "sites": [["Ca", "1a", 0, 0, 0], ["Ca", "1a", 0.0052, 0.4764, 0.4763], ["Ca", "1a", 0.0529, 0.6117, 0.1662], ["Ca", "1a", 0.1261, 0.5095, 0.8717], ["Ca", "1a", 0.36, 0.1118, 0.9733], ["Ca", "1a", 0.3857, 0.2569, 0.3652], ["Ca", "1a", 0.4985, 0.7491, 0.2548], ["Ca", "1a", 0.5056, 0.231, 0.7289], ["Ca", "1a", 0.6109, 0.9723, 0.8608], ["Ca", "1a", 0.7049, 0.6115, 0.8134], ["Ca", "1a", 0.8631, 0.728, 0.365], ["Ca", "1a", 0.8902, 0.1168, 0.5065], ["Al", "1a", 0.0005, 0.7394, 0.7372], ["Al", "1a", 0.1263, 0.9917, 0.3663], ["Al", "1a", 0.2156, 0.8287, 0.5752], ["Al", "1a", 0.2505, 0.401, 0.1153], ["Al", "1a", 0.2512, 0.9023, 0.1163], ["Al", "1a", 0.2879, 0.3674, 0.6174], ["Al", "1a", 0.3745, 0.6135, 0.4894], ["Al", "1a", 0.4979, 0.4895, 0.9884], ["Al", "1a", 0.6233, 0.1132, 0.2402], ["Al", "1a", 0.7102, 0.3255, 0.0792], ["Al", "1a", 0.7474, 0.8615, 0.6496], ["Al", "1a", 0.7504, 0.8667, 0.1529], ["Al", "1a", 0.7863, 0.3647, 0.6141], ["Al", "1a", 0.8743, 0.2401, 0.8658], ["O", "1a", 0.0463, 0.7619, 0.5963], ["O", "1a", 0.0636, 0.3853, 0.0229], ["O", "1a", 0.121, 0.3635, 0.6223], ["O", "1a", 0.1321, 0.8406, 0.4021], ["O", "1a", 0.1587, 0.8835, 0.9274], ["O", "1a", 0.1631, 0.9866, 0.213], ["O", "1a", 0.2338, 0.66, 0.5134], ["O", "1a", 0.2462, 0.2292, 0.1056], ["O", "1a", 0.265, 0.7426, 0.12], ["O", "1a", 0.2711, 0.1784, 0.5263], ["O", "1a", 0.3398, 0.4786, 0.0184], ["O", "1a", 0.3435, 0.4461, 0.5071], ["O", "1a", 0.3582, 0.5664, 0.3046], ["O", "1a", 0.3804, 0.9988, 0.7419], ["O", "1a", 0.4353, 0.0752, 0.2072], ["O", "1a", 0.4627, 0.4576, 0.8011], ["O", "1a", 0.5389, 0.3416, 0.9994], ["O", "1a", 0.56, 0.7797, 0.6299], ["O", "1a", 0.6105, 0.3503, 0.5985], ["O", "1a", 0.6296, 0.153, 0.0913], ["O", "1a", 0.6542, 0.6793, 0.1346], ["O", "1a", 0.6549, 0.9561, 0.2301], ["O", "1a", 0.7263, 0.2395, 0.9104], ["O", "1a", 0.754, 0.8643, 0.4856], ["O", "1a", 0.7577, 0.8766, 0.9929], ["O", "1a", 0.7737, 0.2665, 0.4282], ["O", "1a", 0.8455, 0.0507, 0.8202], ["O", "1a", 0.8448, 0.7725, 0.7316], ["O", "1a", 0.8625, 0.2693, 0.7069], ["O", "1a", 0.8709, 0.4911, 0.2502], ["O", "1a", 0.8898, 0.5862, 0.9546], ["O", "1a", 0.9368, 0.9597, 0.3251], ["O", "1a", 0.9553, 0.5462, 0.6866]]}}, "notes_on_the_results": {"notes": ["DFT reaches this structure both by itself and after a learned potential has taken the relaxation's first steps. No distortion of lower symmetry was looked for, except any that an order of spins or orbitals brings, so the crystal may be unstable against one.", "The crystal's relaxation began in space group P1 with 59 atoms in the primitive cell, and ended within 0.03 Å of the higher symmetry of space group I-4.", "Through its 5 O, Ca1 shares edges with 2 Ca, and corners with 3 Ca (Ca–O–Ca 113 to 180°) and 6 Al. Through their 6 O, Ca2 and Ca4 each share edges with 4 Ca and 3 Al, and corners with 4 Al. Through its 6 O, Ca3 shares edges with 3 Ca and 3 Al, and corners with 1 Ca (Ca–O–Ca 113°) and 4 Al. Through its 4 O, each Al shares edges with 0 to 3 Ca, and corners with 3 to 4 Ca and 3 to 4 Al (Al–O–Al 135 to 138°).", "No other structure of this formula was found to lie lower.", "No moments survive from a start with parallel spins.", "The band gap is direct, at Γ."]}, "run_times": {"relaxation_and_ground_state": ["The learned potential PET-MAD, first guess at the structure, which DFT may not use (59 atoms): 40 s on 4 vCPUs (AMD EPYC).", "r²SCAN single point, 2 runs (59 atoms, 18 k-points, spin-polarised): 53 to 55 s each on 16 vCPUs (AMD EPYC).", "r²SCAN relaxation, 4 runs (59 atoms): from 25 s (8 k-points, 6 steps) to 2.1 min (18 k-points, 10 steps) on 16 vCPUs (AMD EPYC), summing to 4.8 min.", "r²SCAN single point with band energies, 2 runs (59 atoms, 18 k-points): 35 s (bands at 8 k-points) and 53 s (bands at 36 k-points) on 16 vCPUs (AMD EPYC).", "Together these used 2.2 vCPU-hours."]}}